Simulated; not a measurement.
{"formula": "YPSe3S", "space_group": "P-1", "property": "point defect", "of": {"defect": "S vacancy"}, "method": {"name": "r²SCAN+rVV10 supercell at one k-point, searched from several starting structures in PBEsol, corrected for its size, and set against HSE06's band edges", "program": "VASP 6.6.1, with our DFT code for the band edges and the permittivity, and pydefect 0.10.1 for the correction", "known_error": "Seven anion vacancies' levels were 0.6 eV from measured ones on average; formation energies were 0.5 eV off for Schottky and Frenkel pairs, nearly all in halides, and a like calculation of neutral oxygen vacancies was 0.8 eV off."}, "notes": ["Charges from +2 to 0 were calculated, in a supercell of 48 atoms whose images lie 11.0 Å apart. There, at one mean-value k-point, away from Γ, VASP relaxed six defect structures with PBEsol, and then, with r²SCAN+rVV10, the best at each charge that the defect held. A relaxation stops, often at its first step in the second functional, once it is predicted to gain under 4 meV more in the first or 8 meV in the second, and that gain is counted. One that runs out of steps may have up to 50 meV left. The size correction (after Kumagai and Oba) uses a static permittivity of 5.5 to 10.8 by axis.", "The remaining notes are on the crystal's structure and ground state.", "The gap in r²SCAN+rVV10 is typically 20 to 30% too narrow, by our tests."], "caution": "Some of these results are doubtful; see the notes after them.", "values": {"host_band_gap_eV": 2.15, "stable_charges": [1, 0], "further_charges_may_be_stable": true, "transition_levels": [{"charges": "+1/0", "above_valence_band_eV": 0.78, "below_conduction_band_eV": 1.37}], "formation_energy_with_fermi_level_at_valence_band_top_eV": {"+2": 0.74, "+1": 0.46, "0": 1.23}, "formation_energy_with_fermi_level_in_mid_gap_eV": 1.23, "growth_for_these_energies": {"favours_the_defect": "most", "chemical_potentials_from_elements_at_0_K_eV": {"S": -0.54}, "in_equilibrium_with": ["the phases into which the crystal would decompose, in its place", "elemental P", "solid YPS₄ from the Materials Project", "solid Y₂S₃ from the Materials Project"]}, "opposite_growth": {"chemical_potentials_from_elements_at_0_K_eV": {"S": -0.36}, "in_equilibrium_with": ["the phases into which the crystal would decompose, in its place", "elemental Se", "solid YPSe₄ (structure by analogy)", "solid YPS₄ from the Materials Project"], "adds_to_formation_energy_eV": 0.17}, "unpaired_electrons": {"+1": 1, "0": 0}, "capture_of_a_carrier": {"charge_before": 1, "captures": "electron", "zero_phonon_line_eV": 1.37, "relaxation_energy_eV": 0.45, "mean_phonon_energy_meV": null, "huang_rhys_factor": null, "classical_barrier_to_nonradiative_capture_eV": null, "emission_peak_if_radiative_eV": 0.92, "emission_width_at_300_K_eV": 0.39}}, "structure": {"cell": {"a": 6.664, "b": 6.819, "c": 7.162, "alpha": 84.92, "beta": 88.39, "gamma": 80.21}, "sites": [["Y", "2i", 0.2122, 0.1963, 0.0662], ["P", "2i", 0.3076, 0.7704, 0.7986], ["Se", "2i", 0.0753, 0.0421, 0.7341], ["Se", "2i", 0.1225, 0.533, 0.7679], ["Se", "2i", 0.4276, 0.2614, 0.3846], ["S", "2i", 0.3949, 0.7772, 0.0727]], "relaxed_in": "r²SCAN+rVV10", "starting_structure": "a calculated one from the Open Quantum Materials Database"}, "ground_state": {"method": "r²SCAN+rVV10", "program": "our DFT code", "energy_above_hull_meV_per_atom": 15, "magnetic_order": "none"}, "notes_on_the_results": {"notes": ["Aligned by the mean electrostatic potential, HSE06's valence-band top lies 0.30 eV below r²SCAN+rVV10's, and its conduction-band bottom 0.27 eV above r²SCAN+rVV10's, whose gap is 1.58 eV with the supercell's settings. Unless it is said below, a deep level stays put while those edges move, so its depth changes by that edge's shift.", "At a charge of +1, with one unpaired electron and 85% of the atoms' spin on one P and three Se, one Se atom nearby moves 3.6 Å, into the empty site, and then has 1 P at 2.23 Å and 2 Y at 2.95 to 3.02 Å. At a charge of 0, one Se atom nearby moves 1.3 Å towards the site, and then has 1 P at 2.25 Å and 2 Y at 2.77 to 2.85 Å.", "At a charge of +2 it or the atoms near it can rearrange, but the best such structure that was found misses being stable by 0.28 eV where it comes nearest: one Se atom nearby moves 1.5 Å towards the site, and then has 1 P at 2.16 Å and 2 Y at 2.86 to 3.00 Å.", "These energies put the crystal 15 meV per atom above its competing phases of other formulas, which is within the functional's error, so it is taken as level with them, which narrows the chemical potentials' range or fixes them.", "At a charge of +1 the defect can capture an electron from the conduction-band bottom, which frees 1.37 eV. The atoms then rearrange, by 25.8 amu^½ Å in mass-weighted distance, and give 0.45 eV to phonons, so the emission peaks at 0.92 eV. Of that relaxation, 0.09 eV is the correction for the cell's size, mostly for the ions' polarisation beyond it. The motion and its forces are only those within the cell. An atom moves by 1.5 Å or more, so that distance is too long if a like site lies nearer. By the forces that set off that motion, the phonons' mean energy is 36 meV, and so the Huang–Rhys factor is 13. That makes the band 0.30 eV wide at half its height in the cold, and 0.39 eV at 300 K. The two states' parabolas cross 0.47 eV up, which is the classical barrier to capture without light. Any error in HSE06's gap passes into these energies. One pair of parabolas doesn't describe so long a move, so the phonons' energy, the Huang–Rhys factor and the barrier can't be trusted. In our tests in GaN, this method's emission peaks were 0.15 to 0.9 eV too low.", "No run was made at a negative charge, since the search stops where PBEsol shows no level of the defect's own for more electrons, so such a state isn't ruled out.", "At a charge of +1 it has in effect become Se on S's site beside a vacancy of Se. No barrier to that change was calculated, so a plain vacancy may persist, with other levels. Only the nearest neighbours are listed, so longer bonds may be left out.", "The remaining notes are on the crystal's structure and ground state.", "Another structure of this formula, one from OQMD in space group P-1 too but with its atoms arranged differently, lies 13 meV per atom below the crystal."]}, "run_times": {"this_property": ["Our DFT code, r²SCAN single point (12 atoms, 36 k-points): 11 s on 4 vCPUs (AMD EPYC).", "Our DFT code, r²SCAN single point (12 atoms, 140 k-points): 12 s on 16 vCPUs (AMD EPYC).", "Our DFT code, r²SCAN single point with band energies, 2 runs (12 atoms, 36 k-points): 9 s (bands at 66 k-points) and 17 s (bands at 126 k-points) on 16 vCPUs (AMD EPYC).", "Our DFT code, r²SCAN single point with band energies, 3 runs (12 atoms): from 16 s (60 k-points, bands at 4 k-points) to 18 s (36 k-points, bands at 15 k-points) on 4 vCPUs (AMD EPYC), summing to 51 s.", "Our DFT code, HSE06 single point with band energies (12 atoms, 36 k-points, bands at 5 k-points): 3.5 min on 16 vCPUs (AMD EPYC).", "Our DFT code, r²SCAN DFPT Γ-point phonons, permittivity and Born charges with their ground state (12 atoms, 48 k-points, further k-points of its own for the field's response): 71 s on 16 vCPUs (Intel Xeon).", "pydefect, finite-size charge corrections, 7 runs: 2 s each on 4 vCPUs (Intel Xeon), summing to 14 s.", "Its runs, timed or not, include those on the perfect crystal, and any on an element, but not those behind its hull of competing phases."]}}